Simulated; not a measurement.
{"formula": "Hf4AuInN2", "space_group": "P-6m2", "property": "Mössbauer parameters", "of": {"nucleus": "197Au"}, "method": {"name": "r²SCAN", "program": "dft", "known_error": "Those of linear gold(I) were 11 to 38% too small, and those of square-planar gold(III) up to 1.9 mm/s off, most of all where the measured one is near zero."}, "notes": ["Spin–orbit coupling is left out, which can move the gradients at and beside Hf, Au and In. In our tests it moved some heavy elements' by next to nothing, and Bi's in Bi₂Se₃ by over half.", "The line was fitted to shifts from −1.47 to +2.45 mm/s, so one outside that range may be further off."], "values": {"sites": {"Au": {"isomer_shift_mm_per_s": null, "quadrupole_splitting_mm_per_s": -5.74, "Vzz_1e21_V_per_m2": -54.1, "asymmetry": 0, "Vzz_axis": "along c"}}}, "structure": {"cell": {"a": 3.254, "c": 14.225}, "sites": [["Hf", "2g", 0, 0, 0.3291], ["Hf", "2h", "1/3", "2/3", 0.1555], ["Au", "1a", 0, 0, 0], ["In", "1d", "1/3", "2/3", 0.5], ["N", "2i", "2/3", "1/3", 0.2415]], "relaxed_in": "r²SCAN", "starting_structure": "a calculated one from the Open Quantum Materials Database"}, "ground_state": {"method": "r²SCAN", "program": "dft", "energy_above_hull_meV_per_atom": 43, "magnetic_order": "none"}, "notes_on_the_results": {"notes": ["The parameters are for atoms at rest. Velocities are for the γ ray of 77.3 keV. The splitting has the sign of eQVzz, for the ground level's tabulated quadrupole moment Q of +547 mb (Stone, IAEA, INDC(NDS)-0833, 2021).", "At Au the isomer shift comes out as +5.39 mm/s.", "By Löwdin's projections in the DFT code, Au's d orbitals hold 9.52 electrons, and dxy + dx²−y² − (dxz + dyz)/2 − dz² is +0.10, with z along the axis of Vzz. These counts move charge from anions to cations, so they compare only between sites with like neighbours, and to about 0.03 electron. A positive imbalance makes Vzz more positive, but uneven p orbitals, which aren't counted, often outweigh it.", "The isomer shift is against a source in Pt, from the density at the nucleus by a straight line that is fitted to the measured shifts of 12 sites. It misses those by nearly a fifth of their range, so the shift isn't given as a value."]}, "run_times": {"this_property": ["r²SCAN single point with electric field gradients (8 atoms, 3,750 k-points): 90 s on 4 vCPUs (Intel Xeon).", "r²SCAN single point with electric field gradients on a coarser k-mesh as a check (8 atoms, 1,815 k-points): 63 s on 4 vCPUs (Intel Xeon).", "r²SCAN single point (8 atoms, 900 k-points): 51 s on 4 vCPUs (AMD EPYC).", "Together these used 14 vCPU-minutes."]}}